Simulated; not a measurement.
{"formula": "BiIrTe", "space_group": "P2_13", "property": "band gap", "method": {"name": "HSE06, without phonons or spin–orbit coupling, but for the values that name the coupling", "program": "dft", "known_error": "In our tests on nine compounds of Pd, Pt or Ir without moments, none an oxide, fluoride or chloride, HSE06 missed the measured gap by 0.3 eV on average, either way."}, "notes": ["In our tests on eight semiconductors of Ru or Ir, HSE06's gaps were 0.3 eV wider than measured on average, and r²SCAN's were the nearer in six.", "HSE06's band edges were sought on its k-mesh, at points where the ground state's bands lie at or near their edges, and where its own levels pointed to a narrower gap. So a place that symmetry doesn't fix is usually taken from those bands, and is only rough.", "The change that spin–orbit coupling makes to the gap is from HSE06 made self-consistent with it.", "Coordinates of k are in the reciprocal axes of the conventional cell."], "structure": {"cell": {"a": 6.568}, "sites": [["Bi", "4a", 0.3688, 0.3688, 0.3688], ["Ir", "4a", 0.0067, 0.0067, 0.0067], ["Te", "4a", 0.6254, 0.6254, 0.6254]], "relaxed_in": "r²SCAN", "starting_structure": "a calculated one from the Alexandria database"}, "values": {"band_gap_eV": 0.98, "gap_type": "indirect", "valence_top_at": "near k = (0.33, 0, 0.31)", "conduction_bottom_at": "near k = (0.47, 0.47, 0.47)", "least_direct_gap_eV": 1.24, "least_direct_gap_at": "near k = (0.23, 0.09, 0)", "band_gap_with_spin_orbit_eV": 0.87, "least_direct_gap_with_spin_orbit_eV": 1.12}, "ground_state": {"method": "r²SCAN", "program": "dft", "energy_above_hull_meV_per_atom": 0, "band_gap_eV": 0.66, "band_gap_with_spin_orbit_eV": 0.55, "magnetic_order": "none"}, "notes_on_the_results": {"notes": ["The coupling changes the ground state's gap, and its direct gaps on average, by so little that the bands are taken not to be inverted by it."]}, "run_times": {"this_property": ["HSE06 single point with band energies (12 atoms, 54 k-points, bands at 5 k-points): 62 s on 16 vCPUs (AMD EPYC).", "HSE06 single point (12 atoms, 54 k-points): 39 s on 16 vCPUs (AMD EPYC).", "HSE06+SOC single point with band energies (12 atoms, 54 k-points, bands at 4 k-points): 6.0 min on 32 vCPUs (AMD EPYC).", "Together these used 3.7 vCPU-hours."]}}